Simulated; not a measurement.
{"material": "amorphous Nb₀.₈Sr₀.₂O₁.₆N₀.₄ on GaN", "family": "amorphous insulators on GaN and silicon carbide", "design": {"channel": "GaN", "host": "Nb", "guest": "Sr", "share": 0.2, "nitrogen": 0.2}, "what": "one periodic stack of amorphous Nb₀.₈Sr₀.₂O₁.₆N₀.₄ and GaN(0001), with two interfaces", "formula": "Ga120Nb28Sr7H18N136O62", "method": "Quenched from the melt with the learned potential PET-MAD, and partly relaxed in r²SCAN with the channel's inner planes held. The barriers use this stack's line-up, HSE06 edges for the channel, and dielectric-dependent PBE0 edges for the vibrating glass. The channel is two mirrored halves, whose backs are capped with hydrogen and face each other across a gap.", "check_against_measurements": {"summary": "Barriers for holes were compared with 18 photoemission values from three groups, mostly of simple oxides on GaN. A change of insulator within one group's values was 0.63 eV off, against 1.03 eV for predicting no change, but among the metal oxides alone it was hardly better than predicting no change. Barriers for electrons failed the same check (1.6 eV off, no better than no change), and oxynitrides, the interface's own dipole and the other properties are unchecked.", "properties": {"barrier for holes": {"bar": "missed, with an error in a change of 0.63 eV, where 0.5 was allowed and predicting no change gives 1.03", "least_change_taken_as_resolved": "0.65 eV"}}, "failed": {"barrier for electrons": "an error in a change of 1.63 eV, against a bar of 0.50 and 1.60 for predicting no change"}}, "known_limit": "Against 12 measured cases on GaN and SiC, ten of this method's conduction edges were within about 0.8 eV, as often high as low. MgO's was about 3 eV too low, and that of an oxide of Al and Ti 1.5 eV too high. So a change in the barrier for electrons between insulators was no better than predicting none.", "caveats": ["By our own rule, a cell is partly crystallised if its cations' strongest Bragg peak is over half a perfect crystal's. Glassy ones have 0.15 to 0.4 of it, and some lie between.", "The hybrid's gaps of these glasses can miss those of real films by about 2 eV either way. Silica's is 9.9 eV against a measured 8.9 (Afanas'ev and Stesmans, 2000), and MgO's barriers on GaN are 2.3 eV for holes and 0.1 for electrons, against a measured 1.2 and 2.8 (Supardan and colleagues, 2019)."], "quench_ps": 13.8, "partly_crystallised": false, "strongest_bragg_peak_of_the_cations": 0.24, "barriers_ev": {"electrons": 0.285, "holes": 0.636}, "r2scan_gap_at_one_k_point_ev": 1.904, "largest_force_left_ev_angstrom": 0.276, "structure_from_learned_potential": {"lattice_angstrom": [[9.567, 5.524, 0.0], [-9.567, 5.524, 0.0], [0.0, 0.0, 47.189]], "sites_fractional": [["Ga", 0.0027, 0.4986, 0.5957], ["Ga", 0.1641, 0.8304, 0.5948], ["Ga", 0.995, 0.9963, 0.5936], ["Ga", 0.1667, 0.3331, 0.5939], ["Ga", 0.3332, 0.6646, 0.5953], ["Ga", 0.3323, 0.1671, 0.5928], ["Ga", 0.5011, 0.5009, 0.5954], ["Ga", 0.6669, 0.835, 0.5948], ["Ga", 0.4986, 0.0015, 0.5943], ["Ga", 0.6645, 0.3345, 0.5944], ["Ga", 0.8344, 0.6681, 0.5949], ["Ga", 0.8312, 0.1664, 0.5932], ["N", 0.168, 0.6655, 0.5812], ["N", 0.3304, 0.9976, 0.5812], ["N", 0.1631, 0.1644, 0.5815], ["N", 0.3346, 0.4987, 0.581], ["N", 0.4982, 0.8337, 0.5816], ["N", 0.4988, 0.3352, 0.5804], ["N", 0.6679, 0.6684, 0.5813], ["N", 0.8312, 0.0001, 0.5801], ["N", 0.6647, 0.1685, 0.5806], ["N", 0.8351, 0.5001, 0.5821], ["N", 0.9996, 0.8322, 0.5806], ["N", 0.999, 0.3321, 0.581], ["Ga", 0.1671, 0.6664, 0.5399], ["Ga", 0.3328, 0.999, 0.5396], ["Ga", 0.1659, 0.1663, 0.5396], ["Ga", 0.3341, 0.5002, 0.5397], ["Ga", 0.4996, 0.8331, 0.5399], ["Ga", 0.5003, 0.3344, 0.5394], ["Ga", 0.6669, 0.6669, 0.5399], ["Ga", 0.8328, 0.9997, 0.5392], ["Ga", 0.6662, 0.1671, 0.5394], ["Ga", 0.834, 0.5002, 0.5401], ["Ga", 0.9999, 0.8328, 0.5395], ["Ga", 0.9998, 0.3336, 0.5396], ["N", 0.0, 0.5, 0.526], ["N", 0.1667, 0.8333, 0.526], ["N", 0.0, 0.0, 0.526], ["N", 0.1667, 0.3333, 0.526], ["N", 0.3333, 0.6667, 0.526], ["N", 0.3333, 0.1667, 0.526], ["N", 0.5, 0.5, 0.526], ["N", 0.6667, 0.8333, 0.526], ["N", 0.5, 0.0, 0.526], ["N", 0.6667, 0.3333, 0.526], ["N", 0.8333, 0.6667, 0.526], ["N", 0.8333, 0.1667, 0.526], ["Ga", 0.0, 0.5, 0.4845], ["Ga", 0.1667, 0.8333, 0.4845], ["Ga", 0.0, 0.0, 0.4845], ["Ga", 0.1667, 0.3333, 0.4845], ["Ga", 0.3333, 0.6667, 0.4845], ["Ga", 0.3333, 0.1667, 0.4845], ["Ga", 0.5, 0.5, 0.4845], ["Ga", 0.6667, 0.8333, 0.4845], ["Ga", 0.5, 0.0, 0.4845], ["Ga", 0.6667, 0.3333, 0.4845], ["Ga", 0.8333, 0.6667, 0.4845], ["Ga", 0.8333, 0.1667, 0.4845], ["N", 0.1667, 0.6667, 0.4709], ["N", 0.3333, 1.0, 0.4709], ["N", 0.1667, 0.1667, 0.4709], ["N", 0.3333, 0.5, 0.4709], ["N", 0.5, 0.8333, 0.4709], ["N", 0.5, 0.3333, 0.4709], ["N", 0.6667, 0.6667, 0.4709], ["N", 0.8333, 1.0, 0.4709], ["N", 0.6667, 0.1667, 0.4709], ["N", 0.8333, 0.5, 0.4709], ["N", 0.0, 0.8333, 0.4709], ["N", 1.0, 0.3333, 0.4709], ["Ga", 0.1667, 0.6667, 0.4295], ["Ga", 0.3333, 1.0, 0.4295], ["Ga", 0.1667, 0.1667, 0.4295], ["Ga", 0.3333, 0.5, 0.4295], ["Ga", 0.5, 0.8333, 0.4295], ["Ga", 0.5, 0.3333, 0.4295], ["Ga", 0.6667, 0.6667, 0.4295], ["Ga", 0.8333, 1.0, 0.4295], ["Ga", 0.6667, 0.1667, 0.4295], ["Ga", 0.8333, 0.5, 0.4295], ["Ga", 0.0, 0.8333, 0.4295], ["Ga", 1.0, 0.3333, 0.4295], ["N", 0.0, 0.5, 0.4159], ["N", 0.1667, 0.8333, 0.4159], ["N", 0.0, 0.0, 0.4159], ["N", 0.1667, 0.3333, 0.4159], ["N", 0.3333, 0.6667, 0.4159], ["N", 0.3333, 0.1667, 0.4159], ["N", 0.5, 0.5, 0.4159], ["N", 0.6667, 0.8333, 0.4159], ["N", 0.5, 0.0, 0.4159], ["N", 0.6667, 0.3333, 0.4159], ["N", 0.8333, 0.6667, 0.4159], ["N", 0.8333, 0.1667, 0.4159], ["Ga", 0.0, 0.5, 0.3744], ["Ga", 0.1667, 0.8333, 0.3744], ["Ga", 0.0, 0.0, 0.3744], ["Ga", 0.1667, 0.3333, 0.3744], ["Ga", 0.3333, 0.6667, 0.3744], ["Ga", 0.3333, 0.1667, 0.3744], ["Ga", 0.5, 0.5, 0.3744], ["Ga", 0.6667, 0.8333, 0.3744], ["Ga", 0.5, 0.0, 0.3744], ["Ga", 0.6667, 0.3333, 0.3744], ["Ga", 0.8333, 0.6667, 0.3744], ["Ga", 0.8333, 0.1667, 0.3744], ["N", 0.1667, 0.6667, 0.3609], ["N", 0.3333, 1.0, 0.3609], ["N", 0.1667, 0.1667, 0.3609], ["N", 0.3333, 0.5, 0.3609], ["N", 0.5, 0.8333, 0.3609], ["N", 0.5, 0.3333, 0.3609], ["N", 0.6667, 0.6667, 0.3609], ["N", 0.8333, 1.0, 0.3609], ["N", 0.6667, 0.1667, 0.3609], ["N", 0.8333, 0.5, 0.3609], ["N", 0.0, 0.8333, 0.3609], ["N", 1.0, 0.3333, 0.3609], ["H", 0.3333, 1.0, 0.3393], ["H", 0.1667, 0.1667, 0.3393], ["H", 0.3333, 0.5, 0.3393], ["H", 0.5, 0.8333, 0.3393], ["H", 0.6667, 0.6667, 0.3393], ["H", 0.6667, 0.1667, 0.3393], ["H", 0.8333, 0.5, 0.3393], ["H", 0.0, 0.8333, 0.3393], ["H", 1.0, 0.3333, 0.3393], ["Ga", 0.0, 0.5013, 0.9998], ["Ga", 0.1731, 0.8383, 0.0004], ["Ga", 0.9995, 0.0015, 0.9993], ["Ga", 0.1678, 0.3387, 0.9996], ["Ga", 0.3408, 0.6715, 0.9982], ["Ga", 0.3354, 0.1704, 0.0015], ["Ga", 0.5022, 0.5034, 0.0014], ["Ga", 0.671, 0.8391, 0.9999], ["Ga", 0.5031, 0.0031, 0.0019], ["Ga", 0.6687, 0.3368, 0.9991], ["Ga", 0.8359, 0.6713, 0.0033], ["Ga", 0.8373, 0.1707, 0.9996], ["N", 0.1706, 0.6684, 0.012], ["N", 0.3365, 0.0043, 0.0148], ["N", 0.1668, 0.1701, 0.0125], ["N", 0.3351, 0.5032, 0.013], ["N", 0.5032, 0.836, 0.0143], ["N", 0.5025, 0.3359, 0.0139], ["N", 0.6682, 0.6722, 0.0144], ["N", 0.8361, 0.0045, 0.014], ["N", 0.671, 0.1723, 0.0129], ["N", 0.8347, 0.5022, 0.014], ["N", 0.0054, 0.8379, 0.0137], ["N", 0.0018, 0.3365, 0.0141], ["Ga", 0.1676, 0.6667, 0.0543], ["Ga", 0.3337, 0.0004, 0.0556], ["Ga", 0.1662, 0.1671, 0.0546], ["Ga", 0.3333, 0.5007, 0.0547], ["Ga", 0.5004, 0.8331, 0.0551], ["Ga", 0.5008, 0.3336, 0.0552], ["Ga", 0.6665, 0.6679, 0.0555], ["Ga", 0.8335, 0.0006, 0.0549], ["Ga", 0.6679, 0.1678, 0.0547], ["Ga", 0.8335, 0.4994, 0.0552], ["Ga", 0.0014, 0.8347, 0.0552], ["Ga", 0.0001, 0.3334, 0.055], ["N", 0.0, 0.5, 0.0686], ["N", 0.1667, 0.8333, 0.0686], ["N", 0.0, 0.0, 0.0686], ["N", 0.1667, 0.3333, 0.0686], ["N", 0.3333, 0.6667, 0.0686], ["N", 0.3333, 0.1667, 0.0686], ["N", 0.5, 0.5, 0.0686], ["N", 0.6667, 0.8333, 0.0686], ["N", 0.5, 0.0, 0.0686], ["N", 0.6667, 0.3333, 0.0686], ["N", 0.8333, 0.6667, 0.0686], ["N", 0.8333, 0.1667, 0.0686], ["Ga", 0.0, 0.5, 0.1101], ["Ga", 0.1667, 0.8333, 0.1101], ["Ga", 0.0, 0.0, 0.1101], ["Ga", 0.1667, 0.3333, 0.1101], ["Ga", 0.3333, 0.6667, 0.1101], ["Ga", 0.3333, 0.1667, 0.1101], ["Ga", 0.5, 0.5, 0.1101], ["Ga", 0.6667, 0.8333, 0.1101], ["Ga", 0.5, 0.0, 0.1101], ["Ga", 0.6667, 0.3333, 0.1101], ["Ga", 0.8333, 0.6667, 0.1101], ["Ga", 0.8333, 0.1667, 0.1101], ["N", 0.1667, 0.6667, 0.1236], ["N", 0.3333, 1.0, 0.1236], ["N", 0.1667, 0.1667, 0.1236], ["N", 0.3333, 0.5, 0.1236], ["N", 0.5, 0.8333, 0.1236], ["N", 0.5, 0.3333, 0.1236], ["N", 0.6667, 0.6667, 0.1236], ["N", 0.8333, 1.0, 0.1236], ["N", 0.6667, 0.1667, 0.1236], ["N", 0.8333, 0.5, 0.1236], ["N", 0.0, 0.8333, 0.1236], ["N", 1.0, 0.3333, 0.1236], ["Ga", 0.1667, 0.6667, 0.1651], ["Ga", 0.3333, 1.0, 0.1651], ["Ga", 0.1667, 0.1667, 0.1651], ["Ga", 0.3333, 0.5, 0.1651], ["Ga", 0.5, 0.8333, 0.1651], ["Ga", 0.5, 0.3333, 0.1651], ["Ga", 0.6667, 0.6667, 0.1651], ["Ga", 0.8333, 1.0, 0.1651], ["Ga", 0.6667, 0.1667, 0.1651], ["Ga", 0.8333, 0.5, 0.1651], ["Ga", 0.0, 0.8333, 0.1651], ["Ga", 1.0, 0.3333, 0.1651], ["N", 0.0, 0.5, 0.1787], ["N", 0.1667, 0.8333, 0.1787], ["N", 0.0, 0.0, 0.1787], ["N", 0.1667, 0.3333, 0.1787], ["N", 0.3333, 0.6667, 0.1787], ["N", 0.3333, 0.1667, 0.1787], ["N", 0.5, 0.5, 0.1787], ["N", 0.6667, 0.8333, 0.1787], ["N", 0.5, 0.0, 0.1787], ["N", 0.6667, 0.3333, 0.1787], ["N", 0.8333, 0.6667, 0.1787], ["N", 0.8333, 0.1667, 0.1787], ["Ga", 0.0, 0.5, 0.2202], ["Ga", 0.1667, 0.8333, 0.2202], ["Ga", 0.0, 0.0, 0.2202], ["Ga", 0.1667, 0.3333, 0.2202], ["Ga", 0.3333, 0.6667, 0.2202], ["Ga", 0.3333, 0.1667, 0.2202], ["Ga", 0.5, 0.5, 0.2202], ["Ga", 0.6667, 0.8333, 0.2202], ["Ga", 0.5, 0.0, 0.2202], ["Ga", 0.6667, 0.3333, 0.2202], ["Ga", 0.8333, 0.6667, 0.2202], ["Ga", 0.8333, 0.1667, 0.2202], ["N", 0.1667, 0.6667, 0.2337], ["N", 0.3333, 1.0, 0.2337], ["N", 0.1667, 0.1667, 0.2337], ["N", 0.3333, 0.5, 0.2337], ["N", 0.5, 0.8333, 0.2337], ["N", 0.5, 0.3333, 0.2337], ["N", 0.6667, 0.6667, 0.2337], ["N", 0.8333, 1.0, 0.2337], ["N", 0.6667, 0.1667, 0.2337], ["N", 0.8333, 0.5, 0.2337], ["N", 0.0, 0.8333, 0.2337], ["N", 1.0, 0.3333, 0.2337], ["H", 0.3333, 1.0, 0.2553], ["H", 0.1667, 0.1667, 0.2553], ["H", 0.3333, 0.5, 0.2553], ["H", 0.5, 0.8333, 0.2553], ["H", 0.6667, 0.6667, 0.2553], ["H", 0.6667, 0.1667, 0.2553], ["H", 0.8333, 0.5, 0.2553], ["H", 0.0, 0.8333, 0.2553], ["H", 1.0, 0.3333, 0.2553], ["O", 0.8223, 0.6669, 0.9638], ["N", 0.872, 0.4398, 0.8522], ["Sr", 0.0004, 0.8039, 0.9289], ["Nb", 0.5026, 0.6725, 0.6615], ["N", 0.6382, 0.9012, 0.8088], ["N", 0.5547, 0.3288, 0.6839], ["Nb", 0.1098, 0.1368, 0.7614], ["O", 0.2451, 0.2563, 0.8334], ["Nb", 0.0134, 0.3503, 0.9387], ["Nb", 0.8467, 0.8458, 0.6612], ["Nb", 0.3152, 0.5148, 0.7667], ["O", 0.8479, 0.5639, 0.9118], ["Sr", 0.3842, 0.8358, 0.72], ["O", 0.9, 0.1084, 0.7508], ["O", 0.35, 0.1694, 0.6317], ["N", 0.4922, 0.9939, 0.9616], ["O", 0.195, 0.866, 0.9616], ["N", 0.4561, 0.4992, 0.7473], ["O", 0.6814, 0.8723, 0.9609], ["O", 0.6795, 0.9748, 0.9146], ["O", 0.6105, 0.1182, 0.862], ["Nb", 0.5104, 0.8633, 0.9397], ["O", 0.5112, 0.0267, 0.6342], ["O", 0.5243, 0.3072, 0.783], ["Nb", 0.6733, 0.0054, 0.6557], ["Nb", 0.4393, 0.8241, 0.8079], ["Nb", 0.7275, 0.0428, 0.7769], ["O", 0.6295, 0.5925, 0.9104], ["O", 0.8376, 0.5237, 0.6786], ["N", 0.991, 0.8357, 0.682], ["O", 0.7212, 0.4411, 0.7349], ["N", 0.827, 0.0097, 0.6828], ["O", 0.67, 0.3621, 0.9596], ["Nb", 0.9348, 0.3979, 0.817], ["Nb", 0.6806, 0.5212, 0.9436], ["Nb", 0.4731, 0.1635, 0.6568], ["O", 0.5194, 0.8338, 0.68], ["O", 0.5923, 0.3682, 0.8766], ["N", 0.1743, 0.3167, 0.7741], ["Nb", 0.0215, 0.6524, 0.6574], ["O", 0.0559, 0.3244, 0.6873], ["Nb", 0.9376, 0.1574, 0.7082], ["N", 0.2781, 0.0213, 0.855], ["O", 0.3924, 0.8665, 0.9098], ["O", 0.532, 0.6864, 0.8636], ["O", 0.5576, 0.5052, 0.8337], ["O", 0.1607, 0.8528, 0.7286], ["N", 0.0314, 0.5101, 0.6361], ["Sr", 0.1607, 0.1472, 0.8858], ["O", 0.8264, 0.3166, 0.9072], ["O", 0.8013, 0.142, 0.632], ["O", 0.7876, 0.791, 0.8365], ["Nb", 0.0738, 0.215, 0.8216], ["O", 0.167, 0.3483, 0.6333], ["O", 0.8364, 0.6647, 0.6351], ["O", 0.2233, 0.9753, 0.9094], ["O", 0.955, 0.9577, 0.6317], ["O", 0.3197, 0.04, 0.6826], ["Sr", 0.7349, 0.9539, 0.8648], ["O", 0.8935, 0.9225, 0.9054], ["Nb", 0.1459, 0.9681, 0.7033], ["O", 0.9712, 0.9814, 0.9606], ["N", 0.4029, 0.6407, 0.8002], ["N", 0.6549, 0.8428, 0.6352], ["O", 0.2669, 0.1048, 0.7661], ["Sr", 0.0004, 0.5632, 0.7343], ["Nb", 0.2802, 0.8894, 0.8749], ["O", 0.3899, 0.6986, 0.9599], ["O", 0.6384, 0.3378, 0.6333], ["O", 0.2439, 0.6028, 0.7451], ["Nb", 0.3481, 0.0246, 0.9416], ["Sr", 0.271, 0.5691, 0.8646], ["O", 0.9795, 0.1309, 0.8535], ["O", 0.6232, 0.1336, 0.6799], ["O", 0.1569, 0.362, 0.9605], ["O", 0.5306, 0.5095, 0.9629], ["Nb", 0.1663, 0.4711, 0.659], ["O", 0.0906, 0.4742, 0.9042], ["N", 0.5046, 0.1289, 0.7316], ["O", 0.1346, 0.6359, 0.6849], ["O", 0.5031, 0.1559, 0.9157], ["O", 0.338, 0.6372, 0.6342], ["O", 0.9831, 0.4748, 0.961], ["O", 0.1024, 0.7074, 0.8786], ["O", 0.3537, 0.413, 0.8836], ["Nb", 0.8549, 0.012, 0.9338], ["O", 0.3789, 0.9196, 0.7816], ["O", 0.0148, 0.0548, 0.7958], ["N", 0.0871, 0.1029, 0.7183], ["O", 0.6113, 0.9332, 0.75], ["O", 0.9931, 0.1866, 0.9164], ["Nb", 0.6371, 0.6894, 0.8161], ["O", 0.1111, 0.4202, 0.8271], ["Sr", 0.4619, 0.2481, 0.8333], ["Nb", 0.647, 0.2413, 0.8902], ["Nb", 0.6054, 0.4811, 0.761], ["O", 0.3389, 0.5401, 0.6816], ["O", 0.6346, 0.1435, 0.7837], ["Nb", 0.4486, 0.1141, 0.7682], ["O", 0.5273, 0.5219, 0.6347], ["O", 0.8289, 0.2616, 0.7177], ["O", 0.3386, 0.1605, 0.962], ["O", 0.8782, 0.2113, 0.8063], ["O", 0.3626, 0.8126, 0.8445], ["O", 0.9522, 0.5031, 0.7866], ["O", 0.1368, 0.802, 0.6334], ["Nb", 0.6677, 0.4988, 0.6613], ["Nb", 0.951, 0.5159, 0.888], ["N", 0.6688, 0.6676, 0.6771], ["Nb", 0.5365, 0.526, 0.8757], ["Nb", 0.661, 0.2713, 0.7109], ["N", 0.702, 0.6413, 0.7826], ["O", 0.8629, 0.1809, 0.9603]]}, "structure_after_r2scan": {"lattice_angstrom": [[9.567, 5.524, 0.0], [-9.567, 5.524, 0.0], [0.0, 0.0, 47.189]], "sites_fractional": [["Ga", 0.0012, 0.4967, 0.5958], ["Ga", 0.1626, 0.828, 0.5946], ["Ga", 0.9934, 0.9937, 0.5937], ["Ga", 0.1653, 0.3311, 0.5939], ["Ga", 0.3318, 0.6619, 0.5953], ["Ga", 0.3309, 0.1651, 0.5927], ["Ga", 0.4998, 0.4984, 0.5955], ["Ga", 0.6652, 0.8325, 0.5947], ["Ga", 0.4967, 0.9991, 0.5941], ["Ga", 0.6628, 0.332, 0.5944], ["Ga", 0.8328, 0.6661, 0.5949], ["Ga", 0.8292, 0.1636, 0.5935], ["N", 0.1668, 0.6631, 0.5811], ["N", 0.3288, 0.9957, 0.581], ["N", 0.1616, 0.1623, 0.5815], ["N", 0.3334, 0.4965, 0.581], ["N", 0.4965, 0.8316, 0.5815], ["N", 0.4975, 0.3332, 0.5804], ["N", 0.6663, 0.6658, 0.5813], ["N", 0.8299, 0.9981, 0.5801], ["N", 0.6633, 0.1665, 0.5806], ["N", 0.8337, 0.4982, 0.5821], ["N", 0.9983, 0.83, 0.5805], ["N", 0.9974, 0.3299, 0.5812], ["Ga", 0.167, 0.6661, 0.5399], ["Ga", 0.3326, 0.9988, 0.5396], ["Ga", 0.1656, 0.1661, 0.5396], ["Ga", 0.334, 0.4999, 0.5398], ["Ga", 0.4994, 0.8329, 0.5399], ["Ga", 0.5002, 0.3343, 0.5394], ["Ga", 0.6667, 0.6666, 0.5399], ["Ga", 0.8326, 0.9995, 0.5393], ["Ga", 0.6661, 0.1669, 0.5395], ["Ga", 0.8338, 0.5, 0.5402], ["Ga", 0.9998, 0.8326, 0.5395], ["Ga", 0.9996, 0.3333, 0.5397], ["N", 0.0, 0.5, 0.526], ["N", 0.1667, 0.8333, 0.526], ["N", 0.0, 0.0, 0.526], ["N", 0.1667, 0.3333, 0.526], ["N", 0.3333, 0.6667, 0.526], ["N", 0.3333, 0.1667, 0.526], ["N", 0.5, 0.5, 0.526], ["N", 0.6667, 0.8333, 0.526], ["N", 0.5, 0.0, 0.526], ["N", 0.6667, 0.3333, 0.526], ["N", 0.8333, 0.6667, 0.526], ["N", 0.8333, 0.1667, 0.526], ["Ga", 0.0, 0.5, 0.4845], ["Ga", 0.1667, 0.8333, 0.4845], ["Ga", 0.0, 0.0, 0.4845], ["Ga", 0.1667, 0.3333, 0.4845], ["Ga", 0.3333, 0.6667, 0.4845], ["Ga", 0.3333, 0.1667, 0.4845], ["Ga", 0.5, 0.5, 0.4845], ["Ga", 0.6667, 0.8333, 0.4845], ["Ga", 0.5, 0.0, 0.4845], ["Ga", 0.6667, 0.3333, 0.4845], ["Ga", 0.8333, 0.6667, 0.4845], ["Ga", 0.8333, 0.1667, 0.4845], ["N", 0.1667, 0.6667, 0.4709], ["N", 0.3333, 1.0, 0.4709], ["N", 0.1667, 0.1667, 0.4709], ["N", 0.3333, 0.5, 0.4709], ["N", 0.5, 0.8333, 0.4709], ["N", 0.5, 0.3333, 0.4709], ["N", 0.6667, 0.6667, 0.4709], ["N", 0.8333, 1.0, 0.4709], ["N", 0.6667, 0.1667, 0.4709], ["N", 0.8333, 0.5, 0.4709], ["N", 0.0, 0.8333, 0.4709], ["N", 1.0, 0.3333, 0.4709], ["Ga", 0.1667, 0.6667, 0.4295], ["Ga", 0.3333, 1.0, 0.4295], ["Ga", 0.1667, 0.1667, 0.4295], ["Ga", 0.3333, 0.5, 0.4295], ["Ga", 0.5, 0.8333, 0.4295], ["Ga", 0.5, 0.3333, 0.4295], ["Ga", 0.6667, 0.6667, 0.4295], ["Ga", 0.8333, 1.0, 0.4295], ["Ga", 0.6667, 0.1667, 0.4295], ["Ga", 0.8333, 0.5, 0.4295], ["Ga", 0.0, 0.8333, 0.4295], ["Ga", 1.0, 0.3333, 0.4295], ["N", 0.0, 0.5, 0.4159], ["N", 0.1667, 0.8333, 0.4159], ["N", 0.0, 0.0, 0.4159], ["N", 0.1667, 0.3333, 0.4159], ["N", 0.3333, 0.6667, 0.4159], ["N", 0.3333, 0.1667, 0.4159], ["N", 0.5, 0.5, 0.4159], ["N", 0.6667, 0.8333, 0.4159], ["N", 0.5, 0.0, 0.4159], ["N", 0.6667, 0.3333, 0.4159], ["N", 0.8333, 0.6667, 0.4159], ["N", 0.8333, 0.1667, 0.4159], ["Ga", 0.0, 0.5, 0.3744], ["Ga", 0.1667, 0.8333, 0.3744], ["Ga", 0.0, 0.0, 0.3744], ["Ga", 0.1667, 0.3333, 0.3744], ["Ga", 0.3333, 0.6667, 0.3744], ["Ga", 0.3333, 0.1667, 0.3744], ["Ga", 0.5, 0.5, 0.3744], ["Ga", 0.6667, 0.8333, 0.3744], ["Ga", 0.5, 0.0, 0.3744], ["Ga", 0.6667, 0.3333, 0.3744], ["Ga", 0.8333, 0.6667, 0.3744], ["Ga", 0.8333, 0.1667, 0.3744], ["N", 0.1667, 0.6667, 0.3609], ["N", 0.3333, 1.0, 0.3609], ["N", 0.1667, 0.1667, 0.3609], ["N", 0.3333, 0.5, 0.3609], ["N", 0.5, 0.8333, 0.3609], ["N", 0.5, 0.3333, 0.3609], ["N", 0.6667, 0.6667, 0.3609], ["N", 0.8333, 1.0, 0.3609], ["N", 0.6667, 0.1667, 0.3609], ["N", 0.8333, 0.5, 0.3609], ["N", 0.0, 0.8333, 0.3609], ["N", 1.0, 0.3333, 0.3609], ["H", 0.3333, 1.0, 0.3393], ["H", 0.1667, 0.1667, 0.3393], ["H", 0.3333, 0.5, 0.3393], ["H", 0.5, 0.8333, 0.3393], ["H", 0.6667, 0.6667, 0.3393], ["H", 0.6667, 0.1667, 0.3393], ["H", 0.8333, 0.5, 0.3393], ["H", 0.0, 0.8333, 0.3393], ["H", 1.0, 0.3333, 0.3393], ["Ga", 0.0005, 0.501, 0.9996], ["Ga", 0.1753, 0.8399, 0.9993], ["Ga", 0.9994, 0.0008, 0.9993], ["Ga", 0.1689, 0.3386, 0.9994], ["Ga", 0.3411, 0.6712, 0.9983], ["Ga", 0.3366, 0.1699, 0.0005], ["Ga", 0.5039, 0.5037, 0.0015], ["Ga", 0.6711, 0.8393, 1.0], ["Ga", 0.5033, 0.003, 0.001], ["Ga", 0.6692, 0.336, 1.0], ["Ga", 0.8359, 0.6705, 0.0025], ["Ga", 0.8382, 0.1706, 0.9993], ["N", 0.1711, 0.669, 0.0118], ["N", 0.3377, 0.0048, 0.0145], ["N", 0.168, 0.1697, 0.0121], ["N", 0.3361, 0.5031, 0.013], ["N", 0.5036, 0.8366, 0.0142], ["N", 0.5024, 0.3351, 0.014], ["N", 0.6696, 0.6729, 0.0143], ["N", 0.8368, 0.0047, 0.014], ["N", 0.6716, 0.171, 0.013], ["N", 0.8357, 0.5023, 0.014], ["N", 0.0061, 0.8372, 0.0132], ["N", 0.0029, 0.3364, 0.0139], ["Ga", 0.1675, 0.667, 0.054], ["Ga", 0.3339, 0.0005, 0.0553], ["Ga", 0.1666, 0.1672, 0.0543], ["Ga", 0.3333, 0.5006, 0.0547], ["Ga", 0.5004, 0.8334, 0.055], ["Ga", 0.5004, 0.3332, 0.0551], ["Ga", 0.6668, 0.6681, 0.0554], ["Ga", 0.8336, 0.0007, 0.0549], ["Ga", 0.6677, 0.1673, 0.0547], ["Ga", 0.8337, 0.4998, 0.0552], ["Ga", 0.0015, 0.8345, 0.0548], ["Ga", 0.0002, 0.3334, 0.0549], ["N", 0.0, 0.5, 0.0686], ["N", 0.1667, 0.8333, 0.0686], ["N", 0.0, 0.0, 0.0686], ["N", 0.1667, 0.3333, 0.0686], ["N", 0.3333, 0.6667, 0.0686], ["N", 0.3333, 0.1667, 0.0686], ["N", 0.5, 0.5, 0.0686], ["N", 0.6667, 0.8333, 0.0686], ["N", 0.5, 0.0, 0.0686], ["N", 0.6667, 0.3333, 0.0686], ["N", 0.8333, 0.6667, 0.0686], ["N", 0.8333, 0.1667, 0.0686], ["Ga", 0.0, 0.5, 0.1101], ["Ga", 0.1667, 0.8333, 0.1101], ["Ga", 0.0, 0.0, 0.1101], ["Ga", 0.1667, 0.3333, 0.1101], ["Ga", 0.3333, 0.6667, 0.1101], ["Ga", 0.3333, 0.1667, 0.1101], ["Ga", 0.5, 0.5, 0.1101], ["Ga", 0.6667, 0.8333, 0.1101], ["Ga", 0.5, 0.0, 0.1101], ["Ga", 0.6667, 0.3333, 0.1101], ["Ga", 0.8333, 0.6667, 0.1101], ["Ga", 0.8333, 0.1667, 0.1101], ["N", 0.1667, 0.6667, 0.1236], ["N", 0.3333, 1.0, 0.1236], ["N", 0.1667, 0.1667, 0.1236], ["N", 0.3333, 0.5, 0.1236], ["N", 0.5, 0.8333, 0.1236], ["N", 0.5, 0.3333, 0.1236], ["N", 0.6667, 0.6667, 0.1236], ["N", 0.8333, 1.0, 0.1236], ["N", 0.6667, 0.1667, 0.1236], ["N", 0.8333, 0.5, 0.1236], ["N", 0.0, 0.8333, 0.1236], ["N", 1.0, 0.3333, 0.1236], ["Ga", 0.1667, 0.6667, 0.1651], ["Ga", 0.3333, 1.0, 0.1651], ["Ga", 0.1667, 0.1667, 0.1651], ["Ga", 0.3333, 0.5, 0.1651], ["Ga", 0.5, 0.8333, 0.1651], ["Ga", 0.5, 0.3333, 0.1651], ["Ga", 0.6667, 0.6667, 0.1651], ["Ga", 0.8333, 1.0, 0.1651], ["Ga", 0.6667, 0.1667, 0.1651], ["Ga", 0.8333, 0.5, 0.1651], ["Ga", 0.0, 0.8333, 0.1651], ["Ga", 1.0, 0.3333, 0.1651], ["N", 0.0, 0.5, 0.1787], ["N", 0.1667, 0.8333, 0.1787], ["N", 0.0, 0.0, 0.1787], ["N", 0.1667, 0.3333, 0.1787], ["N", 0.3333, 0.6667, 0.1787], ["N", 0.3333, 0.1667, 0.1787], ["N", 0.5, 0.5, 0.1787], ["N", 0.6667, 0.8333, 0.1787], ["N", 0.5, 0.0, 0.1787], ["N", 0.6667, 0.3333, 0.1787], ["N", 0.8333, 0.6667, 0.1787], ["N", 0.8333, 0.1667, 0.1787], ["Ga", 0.0, 0.5, 0.2202], ["Ga", 0.1667, 0.8333, 0.2202], ["Ga", 0.0, 0.0, 0.2202], ["Ga", 0.1667, 0.3333, 0.2202], ["Ga", 0.3333, 0.6667, 0.2202], ["Ga", 0.3333, 0.1667, 0.2202], ["Ga", 0.5, 0.5, 0.2202], ["Ga", 0.6667, 0.8333, 0.2202], ["Ga", 0.5, 0.0, 0.2202], ["Ga", 0.6667, 0.3333, 0.2202], ["Ga", 0.8333, 0.6667, 0.2202], ["Ga", 0.8333, 0.1667, 0.2202], ["N", 0.1667, 0.6667, 0.2337], ["N", 0.3333, 1.0, 0.2337], ["N", 0.1667, 0.1667, 0.2337], ["N", 0.3333, 0.5, 0.2337], ["N", 0.5, 0.8333, 0.2337], ["N", 0.5, 0.3333, 0.2337], ["N", 0.6667, 0.6667, 0.2337], ["N", 0.8333, 1.0, 0.2337], ["N", 0.6667, 0.1667, 0.2337], ["N", 0.8333, 0.5, 0.2337], ["N", 0.0, 0.8333, 0.2337], ["N", 1.0, 0.3333, 0.2337], ["H", 0.3333, 1.0, 0.2553], ["H", 0.1667, 0.1667, 0.2553], ["H", 0.3333, 0.5, 0.2553], ["H", 0.5, 0.8333, 0.2553], ["H", 0.6667, 0.6667, 0.2553], ["H", 0.6667, 0.1667, 0.2553], ["H", 0.8333, 0.5, 0.2553], ["H", 0.0, 0.8333, 0.2553], ["H", 1.0, 0.3333, 0.2553], ["O", 0.8236, 0.6613, 0.9633], ["N", 0.8517, 0.4273, 0.8522], ["Sr", 0.0047, 0.8046, 0.93], ["Nb", 0.4971, 0.6631, 0.6612], ["N", 0.6412, 0.8731, 0.8071], ["N", 0.5504, 0.319, 0.6841], ["Nb", 0.0911, 0.1189, 0.7624], ["O", 0.2012, 0.2296, 0.8337], ["Nb", 0.0154, 0.3481, 0.9386], ["Nb", 0.8432, 0.8369, 0.6608], ["Nb", 0.2985, 0.4964, 0.7662], ["O", 0.8568, 0.5712, 0.9112], ["Sr", 0.369, 0.8105, 0.7192], ["O", 0.8823, 0.081, 0.749], ["O", 0.3474, 0.1667, 0.6314], ["N", 0.4957, 0.9961, 0.9607], ["O", 0.2022, 0.8713, 0.9608], ["N", 0.4423, 0.4789, 0.7488], ["O", 0.68, 0.8698, 0.9611], ["O", 0.6786, 0.9662, 0.9147], ["O", 0.6079, 0.0981, 0.8621], ["Nb", 0.5086, 0.859, 0.9395], ["O", 0.5055, 0.0202, 0.6338], ["O", 0.5157, 0.2808, 0.7818], ["Nb", 0.6687, 0.9961, 0.6557], ["Nb", 0.4381, 0.8211, 0.8043], ["Nb", 0.7165, 0.0173, 0.7772], ["O", 0.6087, 0.5354, 0.909], ["O", 0.8361, 0.5225, 0.6783], ["N", 0.9884, 0.8282, 0.6811], ["O", 0.7107, 0.4249, 0.7337], ["N", 0.821, 0.9987, 0.682], ["O", 0.6703, 0.3538, 0.9606], ["Nb", 0.9109, 0.3899, 0.816], ["Nb", 0.6794, 0.509, 0.9439], ["Nb", 0.4683, 0.1563, 0.6563], ["O", 0.5165, 0.826, 0.6797], ["O", 0.574, 0.35, 0.8678], ["N", 0.1548, 0.2988, 0.7747], ["Nb", 0.0202, 0.6496, 0.6576], ["O", 0.0446, 0.3142, 0.6864], ["Nb", 0.9327, 0.1445, 0.7076], ["N", 0.2644, 0.0024, 0.8518], ["O", 0.3969, 0.867, 0.9092], ["O", 0.5084, 0.6677, 0.8715], ["O", 0.504, 0.4923, 0.8306], ["O", 0.1542, 0.8475, 0.7281], ["N", 0.0255, 0.5028, 0.6362], ["Sr", 0.1334, 0.1224, 0.8833], ["O", 0.8164, 0.3168, 0.9056], ["O", 0.795, 0.1336, 0.6319], ["O", 0.7505, 0.7369, 0.8399], ["Nb", 0.0341, 0.1961, 0.8212], ["O", 0.1638, 0.3418, 0.6332], ["O", 0.8319, 0.6605, 0.6349], ["O", 0.2251, 0.9669, 0.9072], ["O", 0.9503, 0.951, 0.6314], ["O", 0.3117, 0.034, 0.6818], ["Sr", 0.7027, 0.9202, 0.8655], ["O", 0.8947, 0.9192, 0.9057], ["Nb", 0.1411, 0.9631, 0.7028], ["O", 0.9703, 0.9799, 0.9608], ["N", 0.3859, 0.6337, 0.7981], ["N", 0.6488, 0.8341, 0.6348], ["O", 0.2474, 0.0862, 0.7682], ["Sr", 0.9884, 0.5659, 0.7351], ["Nb", 0.2794, 0.8823, 0.873], ["O", 0.3872, 0.697, 0.9602], ["O", 0.6356, 0.3317, 0.6333], ["O", 0.2252, 0.5768, 0.7433], ["Nb", 0.3572, 0.0291, 0.9393], ["Sr", 0.2589, 0.5587, 0.8625], ["O", 0.9376, 0.1105, 0.8526], ["O", 0.6133, 0.1203, 0.68], ["O", 0.1586, 0.3589, 0.9602], ["O", 0.5353, 0.5082, 0.9633], ["Nb", 0.1591, 0.4618, 0.6589], ["O", 0.0847, 0.4661, 0.9037], ["N", 0.4932, 0.107, 0.7324], ["O", 0.1333, 0.6357, 0.6851], ["O", 0.5047, 0.1629, 0.9129], ["O", 0.3336, 0.6313, 0.634], ["O", 0.9848, 0.4722, 0.9609], ["O", 0.1087, 0.6937, 0.875], ["O", 0.3319, 0.3855, 0.8814], ["Nb", 0.8534, 0.0094, 0.9339], ["O", 0.3397, 0.8808, 0.7779], ["O", 0.9762, 0.0355, 0.7952], ["N", 0.0836, 0.0975, 0.7186], ["O", 0.5888, 0.9022, 0.7523], ["O", 0.9902, 0.1836, 0.916], ["Nb", 0.6257, 0.6699, 0.8126], ["O", 0.0821, 0.4027, 0.8268], ["Sr", 0.4173, 0.236, 0.8293], ["Nb", 0.6441, 0.2412, 0.885], ["Nb", 0.593, 0.4551, 0.7605], ["O", 0.3323, 0.5344, 0.6815], ["O", 0.5867, 0.0812, 0.7886], ["Nb", 0.4239, 0.0807, 0.7683], ["O", 0.5226, 0.5151, 0.6348], ["O", 0.8156, 0.2409, 0.719], ["O", 0.3442, 0.1596, 0.9611], ["O", 0.8519, 0.205, 0.8025], ["O", 0.3736, 0.8133, 0.8418], ["O", 0.9397, 0.5038, 0.7867], ["O", 0.1341, 0.7962, 0.633], ["Nb", 0.6639, 0.4898, 0.6618], ["Nb", 0.9454, 0.5098, 0.8871], ["N", 0.6637, 0.6596, 0.6772], ["Nb", 0.5141, 0.5033, 0.8742], ["Nb", 0.6503, 0.2491, 0.7117], ["N", 0.7012, 0.6105, 0.7825], ["O", 0.8629, 0.1783, 0.9601]]}, "definitions": "The barrier for holes is the channel's valence edge less the insulator's, and that for electrons is the insulator's conduction edge less the channel's. By our own rule, the glass's valence edge passes over one filled level for every 20 anions, which in oxides usually puts it 0.2 to 0.7 eV under the highest, and with nitrogen can put it further. Its conduction edge passes over up to as many empty levels that are spread over fewer than ten atoms.", "run_times": ["r²SCAN and HSE06 on the channel's crystal (4 atoms): 11 s on 16 vCPUs (Intel Xeon).", "melt, quench and vibrations of the glass with PET-MAD, 6 runs (105 atoms): 2,121 to 2,283 s each on 4 vCPUs (AMD EPYC).", "r²SCAN relaxation of the glass in the DFT code, 6 runs (105 atoms): 254 to 890 s each on 16 vCPUs (AMD EPYC).", "levels of the glass in the DFT code, once with HSE06 and twice with dielectric-dependent PBE0, 6 runs (105 atoms): 265 to 1,353 s each on 16 vCPUs (AMD EPYC, Intel Xeon).", "melt and quench of the insulator on the channel with PET-MAD, 10 runs (281 atoms): 829 to 3,522 s each on 16 vCPUs (AMD EPYC, Intel Xeon).", "r²SCAN relaxation of the stack in the DFT code, 10 runs (371 atoms): 486 to 1,485 s each on 16 vCPUs (AMD EPYC, Intel Xeon)."]}